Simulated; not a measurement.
{"formula": "Ba4LaSe5", "space_group": "I4/mmm", "property": "electric field gradients and quadrupole couplings", "method": {"name": "r²SCAN+rVV10", "program": "dft", "known_error": "In our tests on 74 crystals, 83 quadrupole couplings of various elements lay typically 10% from the measured ones, and within 25% four times in five, though small ones can be far off."}, "notes": ["The gradients are for atoms at rest. Vzz is the tensor's principal value of largest size. A coupling is the size of eQVzz/h, for the isotope's tabulated quadrupole moment Q (Stone, IAEA, INDC(NDS)-0833, 2021). A site's number counts its element's sites in the structure's order."], "values": {"sites": {"Ba1": {"Vzz_1e21_V_per_m2": 4.72, "asymmetry": 0.0, "isotope": "137Ba", "quadrupole_coupling_size_MHz": 27.0, "highest_NQR_line_MHz": 13.5}, "Ba2": {"Vzz_1e21_V_per_m2": -0.55, "asymmetry": 0.0, "isotope": "137Ba", "quadrupole_coupling_size_MHz": 3.13, "highest_NQR_line_MHz": 1.56}, "La": {"Vzz_1e21_V_per_m2": -8.28, "asymmetry": 0.0, "Vzz_axis": "along c (towards a neighbouring Se)", "isotope": "139La", "quadrupole_coupling_size_MHz": 41.3, "highest_NQR_line_MHz": 8.84}, "Se1": {"Vzz_1e21_V_per_m2": -8.24, "asymmetry": 0.0}, "Se2": {"Vzz_1e21_V_per_m2": 2.7, "asymmetry": 0.0}, "Se3": {"Vzz_1e21_V_per_m2": 1.48, "asymmetry": 0.0}}}, "structure": {"cell": {"a": 4.585, "c": 32.455}, "sites": [["Ba", "4e", 0, 0, 0.1989], ["Ba", "4e", 0, 0, 0.4014], ["La", "2a", 0, 0, 0], ["Se", "2b", 0, 0, 0.5], ["Se", "4e", 0, 0, 0.0942], ["Se", "4e", 0, 0, 0.3005]], "relaxed_in": "r²SCAN+rVV10", "starting_structure": "a calculated one from the Alexandria database"}, "ground_state": {"method": "r²SCAN+rVV10", "program": "dft", "energy_above_hull_meV_per_atom": 41, "magnetic_order": "none"}, "notes_on_the_results": {"notes": ["At Ba1, Ba2, Se1, Se2 and Se3, a coarser mesh of k-points may change the gradient by up to a quarter, or by 0.04 × 10²¹ V/m² where it is small."]}, "run_times": {"this_property": ["r²SCAN+rVV10 single point with electric field gradients, 2 runs (10 atoms): 16 s (675 k-points) and 33 s (1,323 k-points) on 16 vCPUs (AMD EPYC)."]}}